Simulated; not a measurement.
{"material": "amorphous SiO₂/largely crystalline HfO₂ with an oxide layer of 50% Nb and 50% Ti", "family": "dipole layers between amorphous silica and largely crystalline hafnia", "design": {"dopant": "Nb", "codopant": "Ti", "share": 50}, "added_cations_1e14_per_cm2": {"Nb": 3.63, "Ti": 3.63}, "method": "Learned potentials made this structure. NEP89 quenched the two films, and PET-MAD relaxed them, and then, with every mass set to 25 u, melted the middle of the stack at 5000 K, held it at 3200 K for 4.5 ps, cooled it to 1400 K in 9 ps and then to 100 K, and relaxed it. r²SCAN at 500 eV (PAW, Γ point, dipole correction) then relaxed it for up to 12 steps, towards 0.12 eV/Å. Atoms tagged 0 stayed where the potentials put them, and those tagged 2 moved as one body. The undoped stacks' and crystalline oxides' values were calculated beforehand in the DFT code, with the same PAW files. A threshold shift is the vacuum step of a blank, which is the same stack with a layer of HfO₂, less this stack's.", "check_against_measurements": "This method missed its check: for six elements, differences between mean shifts were 0.32 V off, where 0.25 was allowed and predicting no change gives 0.44. That supports a large change's direction, and not its size. The other quantities are unchecked. No measured shift was compared for Nb. Measured with Ti alone, in other stacks: about +0.25 V for 1 nm of its oxide (Maeng et al., Applied Physics Letters 96, 082905, 2010).", "limits": "There is no silicon channel, gate metal or fixed charge, and the layer was put at the interface by hand. The potentials have no explicit long-range electrostatics. PET-MAD's energies favour large dipoles more than r²SCAN's do, so it probably exaggerates differences between layers. The slab's free faces can set its gap. The melt's height is fixed by an assumed volume for each oxide, which the added thickness mostly repeats.", "note": "This is one small glass. Its step scatters from glass to glass by 0.6 to 1.2 V, depending on the layer, so only the mean of many is a prediction. A state's shares are as the DFT code divides it among the atoms, and another division would give other shares.", "zero_of_the_shifts": "The blank only adds HfO₂ to HfO₂, which should shift nothing, yet its vacuum step lies 0.26 ± 0.05 V from that of the stack with no layer, for an unknown cause. So the zero of these shifts is unsure by about that much, and those from the blank were mostly more negative than the measured ones. This layer's mean shift is negative from the blank and positive from the stack with no layer, so the calculation doesn't show which way it moves a threshold.", "threshold_shift_of_all_cells_V": {"mean": -0.101, "standard_error": 0.06, "cells": 127, "mean_from_the_stack_with_no_layer": 0.162}, "r2SCAN": {"vacuum_step_hafnia_less_silica_eV": -1.499, "slab_gap_eV": 3.092, "highest_filled_state_shares": {"O": 0.94, "Si": 0.0, "Hf": 0.02, "Nb": 0.01, "Ti": 0.02}, "lowest_empty_state_shares": {"O": 0.19, "Si": 0.0, "Hf": 0.02, "Nb": 0.08, "Ti": 0.71}, "threshold_shift_V": -0.089, "largest_force_left_eV_per_angstrom": 0.593, "dopants": {"Nb": {"effective_coordination_number": 4.66, "oxygen_bond_angstrom": 1.918, "share_of_its_oxygens_on_Si": 0.42, "share_of_its_oxygens_on_Hf": 0.37}, "Ti": {"effective_coordination_number": 4.32, "oxygen_bond_angstrom": 1.898, "share_of_its_oxygens_on_Si": 0.24, "share_of_its_oxygens_on_Hf": 0.53}}, "Si_O_Si_bridges": 41, "oxygens_on_one_Si": 14, "O_O_bonds": 0}, "structure_from_the_learned_potentials": {"cell_angstrom": [10.5, 10.5, 29.0], "elements": "O Si O O Si O O O O O O O Si Si O O Si Si O O Si O O O O O O Si Si O Si Si O Si Si Si O Si O O O Si Si O O O O O Si Si O O Si Si O O O O O O Si O O O O Si O O O O Si O O O O Hf O O Hf O O O O O O O Hf O O O O O O Hf O O O O Hf O O O Hf Hf O O Hf Hf O O O O O O O O Hf O Hf O Hf Hf O Hf O Hf O Hf O Hf Hf O Hf O O Hf O Hf Hf O O Hf O Hf Nb O Ti O O O O Nb Nb O Ti Ti O O O O O O Nb O O O O O O Ti", "tags": "11101010001001110000010010011111101100010101111100010010000101001011001012222211221111222121212211221211112221111112122212222121211121212221121111111111111111111111111111", "positions_angstrom": [[1.948, 5.167, 9.601], [1.506, 7.472, 11.5], [7.591, 1.57, 12.626], [10.174, 3.996, 5.074], [5.69, 2.196, 15.591], [6.128, 1.006, 5.552], [5.381, 1.517, 9.81], [4.032, 7.667, 8.176], [0.287, 7.834, 7.39], [8.171, 8.088, 7.74], [3.632, 1.048, 11.803], [9.475, 1.37, 5.465], [5.433, 10.312, 6.446], [3.333, 4.434, 9.374], [9.759, 8.544, 9.72], [9.014, 10.245, 11.601], [9.619, 8.668, 8.14], [2.504, 10.096, 6.708], [2.319, 4.42, 5.453], [2.261, 8.677, 5.906], [0.765, 8.012, 5.846], [6.96, 7.0, 9.816], [1.303, 0.606, 6.335], [10.314, 9.224, 5.235], [8.453, 7.712, 11.873], [5.412, 8.695, 6.129], [7.575, 3.194, 5.376], [0.858, 3.171, 13.13], [5.039, 9.143, 11.786], [4.378, 5.283, 10.342], [7.096, 7.011, 11.417], [7.636, 0.575, 11.398], [10.099, 4.198, 9.719], [4.936, 7.294, 6.871], [4.333, 2.097, 10.838], [0.794, 4.768, 10.64], [6.409, 2.52, 7.678], [6.594, 1.3, 8.74], [6.242, 6.45, 7.318], [3.29, 2.939, 9.959], [8.523, 5.543, 8.298], [9.541, 8.784, 11.303], [10.264, 0.127, 6.119], [7.796, 1.082, 9.801], [1.333, 3.652, 11.651], [2.669, 7.328, 12.62], [10.026, 2.293, 12.909], [5.672, 7.607, 11.993], [9.132, 2.937, 5.783], [0.816, 5.0, 5.706], [6.099, 10.469, 7.929], [2.098, 7.843, 10.039], [6.217, 2.586, 6.053], [9.75, 4.507, 8.172], [0.522, 6.17, 11.406], [9.269, 3.171, 7.387], [0.504, 5.069, 7.304], [4.152, 6.164, 5.995], [0.719, 6.55, 5.142], [4.238, 9.178, 10.372], [3.755, 4.588, 6.225], [2.514, 10.154, 14.921], [2.544, 9.824, 8.3], [3.454, 4.271, 7.789], [0.488, 8.639, 11.986], [7.463, 6.754, 8.311], [5.118, 3.181, 11.84], [4.68, 1.71, 14.403], [3.888, 0.28, 6.305], [4.923, 3.544, 5.727], [3.236, 8.642, 9.222], [9.679, 10.195, 7.582], [9.352, 0.684, 20.312], [2.787, 2.468, 21.906], [0.061, 2.46, 22.1], [4.191, 7.71, 22.396], [2.819, 0.711, 23.857], [8.071, 0.712, 23.857], [5.162, 7.69, 17.784], [1.345, 6.145, 18.294], [0.055, 5.957, 22.105], [8.065, 4.211, 23.871], [5.073, 3.627, 16.17], [3.741, 4.349, 20.2], [4.048, 5.764, 17.682], [6.1, 6.266, 19.021], [9.438, 4.207, 22.396], [2.815, 4.209, 23.866], [0.38, 0.705, 23.915], [3.935, 9.421, 18.092], [2.778, 5.954, 21.909], [3.928, 7.641, 20.034], [8.028, 5.954, 21.91], [7.858, 5.742, 19.858], [8.038, 2.47, 21.91], [0.062, 9.455, 22.097], [1.345, 7.92, 20.001], [2.302, 3.774, 16.125], [1.529, 2.459, 23.488], [8.068, 7.708, 23.861], [8.922, 7.714, 20.243], [5.626, 7.714, 23.926], [2.663, 6.1, 19.705], [3.545, 5.147, 15.702], [7.188, 4.719, 17.055], [9.247, 4.241, 20.325], [4.191, 4.211, 22.395], [6.78, 2.463, 23.493], [5.308, 9.459, 22.104], [2.023, 2.182, 13.713], [6.829, 3.857, 19.632], [6.351, 9.083, 18.778], [1.533, 0.64, 19.575], [9.566, 2.162, 18.236], [3.997, 0.57, 20.247], [0.376, 7.708, 23.921], [0.597, 3.214, 16.955], [5.631, 0.711, 23.918], [9.443, 7.706, 22.393], [5.624, 4.211, 23.925], [5.279, 0.484, 18.526], [4.197, 0.713, 22.392], [2.816, 7.708, 23.863], [6.775, 5.96, 23.496], [5.312, 2.464, 22.103], [2.892, 2.458, 19.766], [5.304, 5.962, 22.11], [7.999, 9.588, 19.804], [2.786, 9.458, 21.908], [10.452, 7.594, 18.378], [5.518, 4.309, 18.166], [1.089, 9.244, 17.55], [1.528, 9.455, 23.488], [1.489, 3.308, 18.795], [8.038, 9.458, 21.909], [8.337, 2.479, 19.787], [0.374, 4.206, 23.922], [9.448, 0.707, 22.391], [6.778, 9.46, 23.49], [10.236, 4.966, 16.441], [6.936, 0.949, 19.569], [1.524, 5.955, 23.492], [5.706, 1.026, 16.709], [2.642, 9.4, 19.69], [5.118, 4.992, 12.095], [9.812, 7.442, 16.427], [0.118, 5.959, 15.021], [0.964, 8.367, 14.717], [9.683, 0.035, 14.94], [2.08, 6.34, 15.074], [4.362, 5.173, 13.75], [2.857, 8.157, 14.408], [8.162, 6.227, 16.405], [4.51, 2.467, 18.561], [3.322, 0.904, 13.633], [0.062, 0.532, 18.441], [9.33, 9.581, 18.349], [6.933, 5.482, 11.998], [7.197, 2.308, 15.068], [8.918, 6.203, 18.299], [6.365, 10.04, 11.553], [0.876, 1.098, 16.838], [8.848, 1.644, 14.287], [8.732, 6.021, 14.631], [4.156, 9.422, 13.15], [0.568, 4.552, 13.917], [6.71, 7.417, 16.529], [9.774, 2.659, 15.453], [4.102, 7.645, 15.727], [0.763, 9.898, 15.766]]}, "structure_after_r2SCAN": {"cell_angstrom": [10.5, 10.5, 29.0], "elements": "O Si O O Si O O O O O O O Si Si O O Si Si O O Si O O O O O O Si Si O Si Si O Si Si Si O Si O O O Si Si O O O O O Si Si O O Si Si O O O O O O Si O O O O Si O O O O Si O O O O Hf O O Hf O O O O O O O Hf O O O O O O Hf O O O O Hf O O O Hf Hf O O Hf Hf O O O O O O O O Hf O Hf O Hf Hf O Hf O Hf O Hf O Hf Hf O Hf O O Hf O Hf Hf O O Hf O Hf Nb O Ti O O O O Nb Nb O Ti Ti O O O O O O Nb O O O O O O Ti", "tags": "11101010001001110000010010011111101100010101111100010010000101001011001012222211221111222121212211221211112221111112122212222121211121212221121111111111111111111111111111", "positions_angstrom": [[1.988, 5.196, 9.602], [1.538, 7.504, 11.45], [7.55, 1.596, 12.522], [10.174, 3.996, 5.074], [5.746, 2.274, 15.439], [6.128, 1.006, 5.552], [5.397, 1.508, 9.827], [4.032, 7.667, 8.176], [0.287, 7.834, 7.39], [8.171, 8.088, 7.74], [3.594, 1.062, 11.795], [9.475, 1.37, 5.465], [5.433, 10.312, 6.446], [3.354, 4.432, 9.366], [9.755, 8.551, 9.715], [9.043, 10.272, 11.594], [9.619, 8.668, 8.14], [2.504, 10.096, 6.708], [2.319, 4.42, 5.453], [2.261, 8.677, 5.906], [0.765, 8.012, 5.846], [6.986, 7.029, 9.813], [1.303, 0.606, 6.335], [10.314, 9.224, 5.235], [8.491, 7.745, 11.874], [5.412, 8.695, 6.129], [7.575, 3.194, 5.376], [0.839, 3.187, 13.054], [5.077, 9.132, 11.744], [4.459, 5.277, 10.263], [7.149, 7.031, 11.408], [7.654, 0.562, 11.326], [10.125, 4.223, 9.714], [4.936, 7.294, 6.871], [4.334, 2.102, 10.842], [0.825, 4.801, 10.621], [6.409, 2.52, 7.678], [6.594, 1.3, 8.74], [6.242, 6.45, 7.318], [3.299, 2.934, 9.941], [8.523, 5.543, 8.298], [9.573, 8.814, 11.29], [10.264, 0.127, 6.119], [7.831, 1.072, 9.745], [1.37, 3.663, 11.601], [2.736, 7.383, 12.523], [9.991, 2.336, 12.779], [5.709, 7.596, 11.966], [9.132, 2.937, 5.783], [0.816, 5.0, 5.706], [6.099, 10.469, 7.929], [2.084, 7.839, 9.971], [6.217, 2.586, 6.053], [9.75, 4.507, 8.172], [0.543, 6.202, 11.391], [9.269, 3.171, 7.387], [0.504, 5.069, 7.304], [4.152, 6.164, 5.995], [0.719, 6.55, 5.142], [4.238, 9.175, 10.36], [3.755, 4.588, 6.225], [2.439, 10.096, 14.84], [2.544, 9.824, 8.3], [3.454, 4.271, 7.789], [0.537, 8.69, 11.925], [7.463, 6.754, 8.311], [5.131, 3.196, 11.816], [4.638, 1.761, 14.354], [3.888, 0.28, 6.305], [4.923, 3.544, 5.727], [3.24, 8.646, 9.204], [9.679, 10.195, 7.582], [9.576, 0.839, 20.127], [2.971, 2.628, 21.715], [0.245, 2.619, 21.91], [4.375, 7.869, 22.205], [3.003, 0.871, 23.666], [8.255, 0.871, 23.667], [5.304, 7.857, 17.674], [1.483, 6.192, 18.189], [0.239, 6.116, 21.914], [8.249, 4.37, 23.681], [5.184, 3.711, 16.04], [3.943, 4.469, 20.024], [4.191, 5.879, 17.537], [6.268, 6.386, 18.874], [9.622, 4.366, 22.206], [2.999, 4.368, 23.676], [0.564, 0.864, 23.725], [4.151, 9.598, 17.868], [2.962, 6.114, 21.718], [4.138, 7.795, 19.701], [8.212, 6.114, 21.72], [8.037, 5.884, 19.669], [8.222, 2.63, 21.72], [0.246, 9.614, 21.906], [1.597, 7.938, 19.984], [2.405, 3.853, 15.866], [1.713, 2.619, 23.298], [8.252, 7.867, 23.671], [9.177, 7.89, 20.054], [5.81, 7.874, 23.735], [2.872, 6.235, 19.533], [3.667, 5.234, 15.579], [7.237, 5.052, 16.713], [9.439, 4.408, 20.14], [4.375, 4.37, 22.205], [6.964, 2.622, 23.302], [5.491, 9.618, 21.914], [1.953, 2.175, 13.686], [7.093, 4.008, 19.296], [6.535, 9.223, 18.682], [1.735, 0.82, 19.478], [9.757, 2.36, 18.067], [4.181, 0.71, 20.04], [0.56, 7.867, 23.73], [0.695, 3.278, 16.68], [5.815, 0.87, 23.728], [9.627, 7.865, 22.202], [5.808, 4.37, 23.734], [5.482, 0.613, 18.381], [4.381, 0.872, 22.202], [3.0, 7.867, 23.673], [6.959, 6.119, 23.306], [5.496, 2.623, 21.913], [3.083, 2.568, 19.564], [5.488, 6.122, 21.919], [8.21, 9.76, 19.595], [2.969, 9.617, 21.717], [10.697, 7.704, 18.399], [5.658, 4.454, 17.979], [1.395, 9.317, 17.774], [1.712, 9.614, 23.298], [1.726, 3.314, 18.453], [8.221, 9.617, 21.718], [8.548, 2.629, 19.6], [0.558, 4.366, 23.732], [9.632, 0.866, 22.2], [6.962, 9.619, 23.3], [10.315, 5.131, 16.29], [7.161, 1.096, 19.391], [1.708, 6.114, 23.302], [5.889, 1.114, 16.547], [2.762, 9.524, 19.412], [5.203, 5.013, 12.012], [10.139, 7.867, 16.404], [0.282, 6.077, 14.856], [0.976, 8.319, 14.452], [9.622, -0.026, 14.794], [2.209, 6.415, 14.934], [4.436, 5.238, 13.649], [2.963, 8.246, 14.31], [8.299, 6.514, 16.279], [4.737, 2.605, 18.406], [3.26, 0.918, 13.626], [0.268, 0.7, 18.318], [9.499, 9.812, 18.1], [7.024, 5.49, 11.959], [7.228, 2.46, 14.858], [9.069, 6.398, 18.11], [6.408, 10.007, 11.476], [0.888, 1.044, 16.63], [8.836, 1.656, 14.133], [8.958, 6.472, 14.518], [4.237, 9.46, 13.116], [0.564, 4.588, 13.813], [6.933, 7.756, 16.439], [9.8, 2.66, 15.293], [4.222, 7.724, 15.614], [0.479, 9.618, 15.681]]}, "run_times": ["melt and quench of 2 cells with the learned potential PET-MAD, 64 runs (170 atoms): 3,146 to 6,176 s each on 4 vCPUs (AMD EPYC, Intel Xeon).", "r²SCAN relaxation, 128 runs (170 atoms): 121 to 944 s each on 16 vCPUs (AMD EPYC, Intel Xeon).", "HSE06 single point, 4 runs (170 atoms): 525 to 1,645 s each on 16 vCPUs (AMD EPYC, Intel Xeon)."]}